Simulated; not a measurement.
{"formula": "C10H10CdCl4N2", "space_group": "C2/c", "property": "Bader charges", "method": {"name": "r²SCAN+rVV10, with Bader's analysis of the density", "program": "our DFT code", "known_error": "In our tests on over 100 crystals, our DFT code's and VASP's mean charges of an element differed by 0.01 e in the median, and by about 0.3 e at most, in perchlorates, where our DFT code's match a calculation with all the electrons."}, "notes": ["Sites are numbered by element in the order of the structure's list, and are given only where an element's atoms differ by 0.05 e or more.", "A Bader charge is not an oxidation state: in a salt it's usually smaller, and in an alloy it also counts how the atoms share the space.", "Our own script averages the atoms' charges, and gives any maximum of the density on a bond between two like atoms of a non-metal or metalloid to those atoms.", "The remaining notes are on the crystal's structure and ground state.", "The gap in r²SCAN+rVV10 is typically 20 to 30% too narrow, by our tests."], "structure": {"cell": {"a": 15.44, "b": 12.705, "c": 6.924, "beta": 114.17}, "sites": [["N", "8f", 0.2287, 0.0864, 0.1436], ["H", "8f", 0.0485, 0.2494, 0.9065], ["H", "8f", 0.0755, 0.0857, 0.3244], ["H", "8f", 0.2131, 0.2446, 0.1868], ["H", "8f", 0.2031, 0.411, 0.74], ["H", "8f", 0.2399, 0.0732, 0.6016], ["Cd", "4e", 0, 0.4162, 0.25], ["C", "8f", 0.0481, 0.0825, 0.8351], ["C", "8f", 0.0875, 0.1762, 0.94], ["C", "8f", 0.1021, 0.0098, 0.3954], ["C", "8f", 0.1785, 0.1759, 0.0959], ["C", "8f", 0.1933, 0.0056, 0.5496], ["Cl", "8f", 0.1053, 0.4389, 0.0258], ["Cl", "8f", 0.1153, 0.2768, 0.4924]], "relaxed_in": "r²SCAN+rVV10", "starting_structure": "a measured one from the Crystallography Open Database"}, "values": {"mean_charges_e": {"N": -1.36, "H": 0.23, "Cd": 1.22, "C": 0.2, "Cl": -0.71}, "charges_of_unlike_sites_e": {"H1": 0.16, "H2": 0.13, "H3": 0.17, "H4": 0.52, "H5": 0.17, "C1": 0.0, "C2": 0.04, "C3": 0.0, "C4": 0.49, "C5": 0.49}, "mean_basin_volumes_Å3": {"N": 12.4, "H": 4.6, "Cd": 15.9, "C": 9.9, "Cl": 30.9}}, "ground_state": {"method": "r²SCAN+rVV10", "program": "our DFT code", "energy_above_hull_meV_per_atom": 182, "magnetic_order": "none"}, "run_times": {"this_property": ["Our DFT code, r²SCAN+rVV10 single point with Bader charges (54 atoms, 75 k-points): 37 s on 16 vCPUs (AMD EPYC)."]}}